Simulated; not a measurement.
{"formula": "ZrPd3", "space_group": "P6_3/mmc", "property": "electric field gradients and quadrupole couplings", "method": {"name": "r²SCAN", "program": "our DFT code", "known_error": "In our tests on 74 crystals, 83 quadrupole couplings of various elements lay typically 10% from the measured ones, and within 25% four times in five, though small ones can be far off."}, "notes": ["The gradients are for atoms at rest. Vzz is the tensor's principal value of largest size. A coupling is the size of eQVzz/h, for the isotope's tabulated quadrupole moment Q (Stone, IAEA, INDC(NDS)-0833, 2021).", "The gradient at Pd is what is left of large parts that cancel. In our repeats of gradients over 0.3 × 10²¹ V/m² that passed our other checks, our DFT code's and VASP's sizes differed by over a quarter at 3 of 36 sites of Pd and 12 of 55 of Pt.", "The remaining notes are on the crystal's structure and ground state.", "A crystal with this formula and space group has been made, but this one began from another, predicted structure, and needn't have the same arrangement of atoms."], "caution": "Some of these results are doubtful; see the notes after them.", "values": {"sites": {"Zr": {"Vzz_1e21_V_per_m2": -4.48, "asymmetry": 0.0, "isotope": "91Zr", "quadrupole_coupling_size_MHz": 19.1, "highest_NQR_line_MHz": 5.72}, "Pd": {"Vzz_1e21_V_per_m2": 9.23, "asymmetry": 0.07, "Vzz_axis": "at right angles to c (towards a neighbouring Zr)", "isotope": "105Pd", "quadrupole_coupling_size_MHz": 147, "highest_NQR_line_MHz": 44.1}}}, "structure": {"cell": {"a": 5.637, "c": 4.656}, "sites": [["Zr", "2c", "1/3", "2/3", 0.25], ["Pd", "6h", 0.8356, 0.6712, 0.25]], "relaxed_in": "r²SCAN", "starting_structure": "a calculated one from the Alexandria database"}, "ground_state": {"method": "r²SCAN", "program": "our DFT code", "energy_above_hull_meV_per_atom": 19, "magnetic_order": "none"}, "notes_on_the_results": {"notes": ["Among the atoms of Pd, Vzz lies along 3 different directions.", "By Löwdin's projections, Pd's d orbitals hold 9.29 electrons, and dxy + dx²−y² − (dxz + dyz)/2 − dz² is +0.03, with z along the axis of Vzz. These counts move charge from anions to cations, so they compare only between sites with like neighbours, and to about 0.03 electron. A positive imbalance makes Vzz more positive, but uneven p orbitals, which aren't counted, often outweigh it.", "At Zr, a coarser mesh of k-points may change the gradient by up to a quarter, or by 0.04 × 10²¹ V/m² where it is small.", "The remaining notes are on the crystal's structure and ground state.", "The crystal lies 19 meV per atom above another structure of this formula, a measured one (COD 1523504) in space group P6_3/mmc too but with its atoms arranged differently."]}, "run_times": {"this_property": ["Our DFT code, r²SCAN single point with electric field gradients (8 atoms, 4,050 k-points): 12 s on 16 vCPUs (AMD EPYC).", "Our DFT code, r²SCAN single point with electric field gradients (8 atoms, 1,694 k-points): 18 s on 4 vCPUs (AMD EPYC).", "Our DFT code, r²SCAN single point (8 atoms, 891 k-points): 19 s on 4 vCPUs (AMD EPYC).", "Together these used 5.7 vCPU-minutes."]}}